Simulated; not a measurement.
{"formula": "GdPt4In", "space_group": "F-43m", "property": "surface energy and work function", "of": {"face": "(1 1 0)", "terminations": ["2 Pt, with GdPt2In at 1.34 Å beneath it as cut", "GdPt2In, with 2 Pt at 1.34 Å beneath it as cut"]}, "method": {"name": "r²SCAN on a slab", "program": "dft", "known_error": "In our r²SCAN tests on four faces of Fe and Ni, work functions were 0.25 to 1.0 eV too low, and Fe's mean surface energy matched measurement; other magnets' are untested."}, "notes": ["The slab was started in the crystal's magnetic order, and no other was tried at the face.", "The surface stress is rough: in our test on one face of a metal, it went from 0.8 to 1.9 N/m with the mesh and the thickness.", "The moments are sizes, for each element's outermost atoms, however deep those lie. Each is within a sphere whose radius is about 0.4 of its atom's shortest bond, so a change in that bond at the face changes the value by that alone.", "The cut breaks 17.1 Gd–Pt (3.15 Å), 17.1 Pt–In (3.15 Å), 14.7 Pt–Pt (2.68 to 2.70 Å) and 4.9 Gd–In (3.29 Å) bonds per nm², for the two new faces together.", "The slab's two sides differ, so its energy and stress are their means, and any pair of numbers is in the order of the terminations.", "The slab is bare and stoichiometric. A learned potential (PET-OMat, with Tb for Gd) chose its cut and starting positions, from which r²SCAN relaxed it, with its middle held. A reconstruction may have been missed, and no other thickness was tried.", "The values leave out spin–orbit coupling.", "The remaining notes are on the crystal's structure and ground state.", "r²SCAN can choose the wrong magnetic order in a metal."], "caution": "Some of these results are doubtful; see the notes after them.", "values": {"mean_surface_energy_J_per_m2": 1.41, "work_function_eV": [4.38, 3.75], "mean_tensile_surface_stress_averaged_over_directions_N_per_m": 2.1, "outer_atoms_move_out_from_slab_middle_A": [{"Pt": -0.14}, {"Gd": -0.16, "Pt": -0.32, "In": 0.01}], "moment_within_spheres_of_topmost_atoms_μB": [{"Gd": 7.01}, {"Gd": 7.02}], "their_moment_within_spheres_in_the_crystal_μB": [{"Gd": 7.04}, {"Gd": 7.04}]}, "structure": {"cell": {"a": 7.606}, "sites": [["Gd", "4a", 0, 0, 0], ["Pt", "16e", 0.6245, 0.6245, 0.6245], ["In", "4c", 0.25, 0.25, 0.25]], "relaxed_in": "r²SCAN", "starting_structure": "a calculated one from the Materials Project", "slab": {"atoms": 24, "thickness_A": 10.8, "surface_cell": {"a": 5.38, "b": 7.61, "gamma": 90.0}}}, "ground_state": {"method": "r²SCAN", "program": "dft", "energy_above_hull_meV_per_atom": 9, "magnetic_order": "ferromagnetic", "kind_of_order_is_decided_in_this_method": false}, "notes_on_the_results": {"notes": ["Relaxing moves In atoms by up to 1.3 Å, so the values are of a face that has rearranged, and may no longer end as it was cut.", "Another cut of this face gives 1.39 J/m², as the mean of its two sides.", "Another cut of this face gives 1.42 J/m².", "The remaining notes are on the crystal's structure and ground state.", "The magnetic order is undecided, since the lowest states are too close to rank with confidence."]}, "run_times": {"this_property": ["The learned potential PET-OMat, first guess at the structure, which DFT may not use (6 atoms): 11 s on 4 vCPUs (AMD EPYC).", "The learned potential PET-OMat, screening and relaxations of candidate slabs, 3 runs (at most 96 atoms): from 75 s (1 face) to 5.5 min (7 faces) on 16 vCPUs (AMD EPYC), summing to 8.3 min.", "r²SCAN relaxation in a fixed cell, 3 runs (spin-polarised, cell with vacuum): from 22 s (18 atoms, 49 k-points, 5 steps) to 4.2 min (48 atoms, 21 k-points, 5 steps) on 16 vCPUs (AMD EPYC), summing to 6.0 min.", "r²SCAN relaxation in a fixed cell, 3 runs (spin-polarised, cell with vacuum): from 7 s (24 atoms, 35 k-points, 5 steps) to 10 s (36 atoms, 28 k-points, 5 steps) on one H100 GPU, summing to 25 s.", "r²SCAN single point, 2 runs (spin-polarised): 1.8 min (18 atoms, 121 k-points, cell with vacuum) and 2.7 min (6 atoms, 1,815 k-points) on 4 vCPUs (Intel Xeon 6975P-C).", "r²SCAN single point, 6 runs (spin-polarised): from 1.8 min (36 atoms, 64 k-points, cell with vacuum) to 6.2 min (48 atoms, 44 k-points, cell with vacuum) on 16 vCPUs, summing to 21 min.", "r²SCAN single point, 3 runs (spin-polarised): from 7 s (6 atoms, 2,200 k-points) to 8 s (12 atoms, 1,152 k-points) on one H100 GPU, summing to 23 s.", "Together these used 9.6 vCPU-hours and 48 s of an H100.", "These runs were for 6 cuts of its faces together."]}}